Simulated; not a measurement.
{"formula": "ZrSnS3", "space_group": "Pnma", "property": "point defect", "of": {"defect": "Al on Zr's site"}, "method": {"name": "r²SCAN+rVV10 supercell at one k-point, searched from several starting structures in PBEsol, corrected for its size, and set against HSE06's band edges", "program": "VASP 6.6.1, with our DFT code for the band edges and the permittivity, and pydefect 0.10.1 for the correction", "known_error": "Twenty-four acceptors' levels were 0.26 eV from measured ones on average, and mostly too deep; formation energies were 0.5 eV off for Schottky and Frenkel pairs, nearly all in halides, and a like calculation of neutral oxygen vacancies was 0.8 eV off."}, "notes": ["Charges from +1 to −1 were calculated, in a supercell of 60 atoms whose images lie 10.0 Å apart. There, at one mean-value k-point, away from Γ, VASP relaxed ten defect structures with PBEsol, and then, with r²SCAN+rVV10, the best at each charge that the defect held. A relaxation stops, often at its first step in the second functional, once it is predicted to gain under 4 meV more in the first or 8 meV in the second, and that gain is counted. One that runs out of steps may have up to 50 meV left. The size correction (after Kumagai and Oba) uses a static permittivity of 16 to 31 by axis.", "Only the nearest neighbours are listed, so longer bonds may be left out.", "The remaining notes are on the crystal's structure and ground state.", "The gap in r²SCAN+rVV10 is typically 20 to 30% too narrow, by our tests."], "values": {"host_band_gap_eV": 1.52, "stable_charges": [0, -1], "transition_levels": [{"charges": "0/-1", "above_valence_band_eV": 0.02, "below_conduction_band_eV": 1.51, "kind": "shallow acceptor"}], "formation_energy_with_fermi_level_at_valence_band_top_eV": {"+1": 1.4, "0": 1.26, "-1": 1.28}, "formation_energy_with_fermi_level_in_mid_gap_eV": 0.52, "growth_for_these_energies": {"favours_the_defect": "most", "chemical_potentials_from_elements_at_0_K_eV": {"Al": -2.4, "Zr": -4.45}, "in_equilibrium_with": ["solid Al₂S₃ from the Materials Project", "solid SnS₂ from the Materials Project", "solid Al₂Sn₂S₅ (structure by analogy)"]}}, "structure": {"cell": {"a": 9.303, "b": 3.728, "c": 13.83}, "sites": [["Zr", "4c", 0.1622, 0.25, 0.0484], ["Sn", "4c", 0.0445, 0.25, 0.6715], ["S", "4c", 0.0113, 0.25, 0.8921], ["S", "4c", 0.1702, 0.25, 0.4928], ["S", "4c", 0.2719, 0.25, 0.2167]], "relaxed_in": "r²SCAN+rVV10", "starting_structure": "a measured one from the Crystallography Open Database"}, "ground_state": {"method": "r²SCAN+rVV10", "program": "our DFT code", "energy_above_hull_meV_per_atom": 0, "magnetic_order": "none"}, "notes_on_the_results": {"notes": ["Aligned by the mean electrostatic potential, HSE06's valence-band top lies 0.20 eV below r²SCAN+rVV10's, and its conduction-band bottom 0.20 eV above r²SCAN+rVV10's, whose gap is 1.13 eV with the supercell's settings. These values leave out spin–orbit coupling, which hardly changes the ground state's gap. Unless it is said below, a deep level stays put while those edges move, so its depth changes by that edge's shift.", "The level (0/−1) is shallow: no deeper state of its hole was found by a search that began in PBEsol, and a hydrogen-like model with a calculated band mass of 0.68 free-electron masses binds it by roughly 0.019 eV. No positive state was found to be stable in the gap (though the crossing (+1/−1) lies only 0.06 eV inside the valence band).", "At a charge of −1, it has 6 S at 2.38 to 2.51 Å, where Zr had 6 S at 2.54 to 2.60 Å.", "At a charge of +1 it or the atoms near it can rearrange, but the best such structure that was found misses being stable by 0.13 eV where it comes nearest: it has 6 S at 2.29 to 2.53 Å, where Zr had 6 S at 2.54 to 2.60 Å, and lies 0.4 Å off the site, and one S atom has moved 0.9 Å off its site, and two S have formed a bond of 2.13 Å.", "With the Fermi level less than 0.24 eV below the conduction-band bottom its energy is below zero, so it would form until it had pushed the Fermi level back."]}, "run_times": {"this_property": ["Our DFT code, r²SCAN single point, 2 runs (20 atoms): 8 s (20 k-points) and 48 s (84 k-points) on 4 vCPUs.", "Our DFT code, r²SCAN single point with band energies (20 atoms, 20 k-points, bands at 93 k-points): 15 s on 16 vCPUs (AMD EPYC).", "Our DFT code, r²SCAN single point with band energies (20 atoms, 20 k-points, bands at 14 k-points): 28 s on 4 vCPUs (Intel Xeon).", "Our DFT code, HSE06 single point with band energies (20 atoms, 32 k-points, bands at 3 k-points): 2.9 min on 32 vCPUs (AMD EPYC).", "Our DFT code, r²SCAN single point with band energies (20 atoms, 48 k-points, bands at 4 k-points): 16 s on 4 vCPUs (AMD EPYC).", "Our DFT code, r²SCAN DFPT Γ-point phonons, permittivity and Born charges with their ground state (20 atoms, 60 k-points, further k-points of its own for the field's response): 2.4 min on 16 vCPUs (AMD EPYC).", "pydefect, finite-size charge corrections, 10 runs: 2 to 3 s each on 4 vCPUs (AMD EPYC), summing to 24 s.", "Its runs, timed or not, include those on the perfect crystal, and any on an element, but not those behind its hull of competing phases."]}}